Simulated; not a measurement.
{"material": "perovskite SrTiO₃ with 4 Ba for Sr in 8 formula units, with its cations in a quasi-random order, as a (001) film clamped to the lattice of SrMoO₃", "wanted": "its permittivity, soft modes and gap, as a capacitor's dielectric", "series": ["perovskite SrTiO₃ with 4 Ba for Sr in 8 formula units, with its cations in a quasi-random order, as a (001) film clamped to the lattice of an electrode: the electrode changes", "perovskite SrTiO₃ with n times 1 Ba for Sr, with its cations in a quasi-random order, as a (001) film clamped to the lattice of SrMoO₃: the share changes", "perovskite SrTiO₃ with 4 M for Sr in 8 formula units, with its cations in a quasi-random order, as a (001) film clamped to the lattice of SrMoO₃: M changes"], "method": "Plane-wave PAW DFT in VASP 6.6.1 (a patched build, r10), at 0 K and without spin, in a neutral periodic cell, Sr₄Ba₄Ti₈O₂₄. It has a cutoff of 600 eV, mostly the GW potentials, a correction for Pulay stress, and 8 k-points, moved a quarter of a step off Γ. Its cations' order is the one in that cell whose pair correlations are nearest to a random alloy's. The learned potential PET-MAD searched for distortions from 33 shaken starts, and PBEsol relaxed its lowest minimum. As the cell repeats, its added Ba atoms form an endless network of sites under 4 Å apart. Each functional relaxed the atoms and the lattice itself, and went on downhill wherever a vibration at Γ was unstable, alone or with a strain, whose stiffness was taken from the learned potential. So only distortions with this cell's period were tried. The film is a bulk cell with no surfaces, which can stretch and shear out of its plane. Its strain is counted from the stress-free cell's lattice in the same functional, made cubic at its own volume, and is positive in tension. The electrode gives only its lattice, which is relaxed in that functional without spin. The misfit is between the two crystals' lattices, each averaged to its ideal phase's symmetry. Force constants are by central differences: along all 117 directions in PBEsol, and along the soft and polar ones (17 in r²SCAN+rVV10 and 16 in the LDA) in the others, with PBEsol's between the rest. Optical permittivities and Born charges are by perturbation theory, which VASP doesn't have for meta-GGAs. So each permittivity that is labelled r²SCAN+rVV10 has that functional's structure and forces, but PBEsol's optical part and Born charges on that structure. For fields of 1 MV/cm, the atoms are relaxed at fixed strain under the field's forces on their zero-field Born charges, with the symmetry that the field leaves. Gaps are on a finer mesh through Γ. A hybrid's is for the r²SCAN+rVV10 structure, as PBEsol's gap there plus the hybrid's change from it on a coarse mesh. The dielectric-dependent hybrid is PBE0 with its share of exact exchange set to 1 over PBEsol's mean optical permittivity there.", "definitions": "Permittivities are relative and at fixed strain, for one domain with classical ions at 0 K, and have no part from moving walls, hopping defects or carriers. a, b and c are the conventional axes of the ideal perovskite structure, as this cell deforms them. Where it shears them, values along a, b and c are along the three perpendicular directions that lie nearest to them. A mean is a third of the trace. A numerical range is for every force constant being 0.1 eV/Å² stiffer or softer, and a permittivity is given as over a value where a direction that carries a dipole is too flat to resolve. The permittivity between two fields is the change in electric displacement over the change in field, each applied to the relaxed cell. An axis's soft mode is the lowest transverse vibration that gives at least a tenth of the ions' permittivity along it, or else the one that gives most. Where several give about a tenth, a slight change in the forces can change which that is. Even with no strain, a film's plane can split equal vibrations, and so their share. A negative frequency is an imaginary one. A polar distortion is one that allows a polarisation which the ions on their ideal sites wouldn't, and may be only a dopant's off-centring. Shifts are from the nearest ideal sites, less the anions' mean shift. Their polarisation has no part from the electrons, and includes that of the atoms that move around a dopant or vacancy, which isn't ferroelectricity. Space groups hold within 0.012 Å, and coordinations are Hoppe's effective ones. A cell's framework is the bonds of the cations on Ti's sites, up to 1.3 times each one's mean length. The cell counts as its phase while it keeps most of the ideal framework's bonds, gains few others, and keeps roughly its shape, so it may be tilted, distorted, or rebuilt around a dopant.", "known_errors": ["Against measurements, where the first method is judged by marks that were set beforehand. In these checks alone, a cell with any polar distortion counts as having a 1/ε of 0, since none of the measured crystals is ferroelectric.", "1/ε of titanates and KTaO₃ at room temperature, in r²SCAN+rVV10, PBEsol and the LDA: 5 values are off by a mean 46%, 61% and 32%, or with signs −43%, −61% and −12% (mark 20%). That misses. Scored again afterwards, with each polar cell's own permittivity: 5 values are off by a mean 36%, 42% and 32%, or with signs −33%, −41% and −12%.", "1/ε of rutile, titanates and BaZrO₃ under 50 K, in r²SCAN+rVV10, PBEsol and the LDA: 6 values are off by a mean 32%, 49% and 31%, or with signs −27%, −49% and −2.7% (mark 20%). That misses.", "1/ε between undoped oxides or their axes, in r²SCAN+rVV10, PBEsol and the LDA: 20 changes are off by 23%, 24% and 26% of their mean size (mark 50%); the sign is right in 20, 20 and 20 of 20 (mark 80%). That passes. Scored again afterwards, with each polar cell's own permittivity: 20 changes are off by 24%, 26% and 26% of their mean size; the sign is right in 20, 19 and 20 of 20.", "1/ε with doping or alloying, in rutile, perovskites and MgO, where Al in rutile has only a sign, in r²SCAN+rVV10, PBEsol and the LDA: 7 changes are off by 132%, 122% and 136% of their mean size (mark 50%); the sign is right in 8, 5 and 7 of 10 (mark 80%). That misses. Scored again afterwards, with each polar cell's own permittivity: 7 changes are off by 62%, 72% and 63% of their mean size; the sign is right in 8, 6 and 7 of 10.", "Whether a crystal, alloy or strained film is ferroelectric when cold, in r²SCAN+rVV10, PBEsol and the LDA: it's right in 17, 15 and 17 of 19 (mark 80%). That passes.", "Anatase's soft mode under strain, with no measurement on strained rutile, in r²SCAN+rVV10, PBEsol and the LDA: 3 changes are off by 113%, 121% and 62% of their mean size (mark 50%); the sign is right in 3, 3 and 3 of 3 (mark 100%). That misses.", "SrTiO₃'s permittivity between ±1 MV/cm at room temperature, from a fit that is probably extrapolated, and which of two directions in rutile a field lowers more, in r²SCAN+rVV10, PBEsol and the LDA: 1 value is off by 39%, 54% and 17%, or with signs 39%, 54% and 17% (mark 30%); the sign is right in 1, 1 and 1 of 1 (mark 100%). That misses.", "Undoped oxides' soft modes at room temperature, in r²SCAN+rVV10, PBEsol and the LDA: 11 values are off by a mean 17%, 27% and 15%, or with signs −14%, −27% and −9% (mark 15%). That misses.", "Lattice constants from rutile to RuO₂, IrO₂ and SnO₂, in r²SCAN+rVV10, PBEsol and the LDA: 6 changes are off by 10%, 17% and 16% of their mean size (mark 20%); the sign is right in 6, 6 and 6 of 6 (mark 100%). That passes.", "Undoped oxides' lattice constants at room temperature, in r²SCAN+rVV10, PBEsol and the LDA: 12 values are off by a mean 0.2%, 0.3% and 1.2%, or with signs −0.2%, −0.3% and −1.2% (mark 0.5%). That passes.", "Undoped oxides' optical permittivity, which for the first method is PBEsol's on its structure, in r²SCAN+rVV10, PBEsol and the LDA: 7 values are off by a mean 15%, 16% and 15%, or with signs 15%, 16% and 15% (mark 10%). That misses.", "Undoped oxides' gaps, mostly optical ones, in HSE06, the dielectric-dependent hybrid, r²SCAN+rVV10, PBEsol and the LDA: 18 values are off by a mean 8%, 6%, 29%, 42% and 40%, or with signs −2.6%, 3.0%, −29%, −42% and −40% (mark 10%); 11 changes are off by 38%, 20%, 38%, 48% and 43% of their mean size (mark 50%); the sign is right in 10, 11, 10, 9 and 10 of 11 (mark 80%). That passes.", "Undoped SrTiO₃ is slightly ferroelectric here in r²SCAN+rVV10 and PBEsol, but not in the LDA, so a change that undoes this can raise its permittivity. The real crystal isn't polar even when cold, because of its ions' quantum motion, which is left out here.", "A ferroelectric cell's permittivity is that of one frozen domain. So a dopant or strain that makes it more polar can lower it here, and yet raise it at room temperature, by bringing the Curie point nearer. No such permittivity has a check against measurements.", "A finer k-mesh moved a soft mode's force constant by up to 0.1 eV/Å² in rutile, anatase and SrTiO₃, which is about 3% of a permittivity of 100, and 30% of one of 1,000. Equivalent axes can differ by as much. Four cases were repeated whole on finer meshes, which moved their gaps by under 1%.", "In the first 63 repeats in Quantum ESPRESSO, with other potentials, PBEsol's 1/ε differed by a median 3%. Soft crystals differed more: KTaO₃'s permittivity was about 330 here and 2,500 there, and BaO's 109 and 75.", "A doped cell is one arrangement, and not an average over them. So the arrangement, and the cell's shape, can decide the sign of a change, and of a trend with the share.", "The learned potential slightly favours polar forms. Of the first 135 cells that were searched again from another seed, two ended lower, by 1 and 4 meV per formula unit. "], "doubts": ["Some of these results are doubtful; see the notes after them."], "static_permittivity_normal_to_the_film": {"r²SCAN+rVV10": 218, "PBEsol": 224, "LDA": 580}, "static_permittivity_along_a_b_c": {"r²SCAN+rVV10": [83.8, 83.8, 218], "PBEsol": [89.6, 89.6, 224], "LDA": [119, 119, 580]}, "mean_static_permittivity": {"r²SCAN+rVV10": 129, "PBEsol": 134, "LDA": 274}, "principal_static_permittivities": {"r²SCAN+rVV10": [54.0, 103, 228], "PBEsol": [58.3, 110, 235], "LDA": [84.7, 151, 590]}, "optical_permittivity_along_a_b_c": {"PBEsol on the r²SCAN+rVV10 structure": [6.04, 6.04, 6.25], "PBEsol": [6.04, 6.04, 6.24], "LDA": [6.19, 6.19, 6.44]}, "normal to the film": {"static_permittivity's_numerical_range": {"r²SCAN+rVV10": [201, 239], "PBEsol": [205, 247], "LDA": [480, 750]}, "permittivity_between_fields_of_±1_MV_per_cm": {"r²SCAN+rVV10": 239, "PBEsol": 248, "LDA": 202}, "polarisation_gained_in_each_field_uC_per_cm2": {"r²SCAN+rVV10": [32.82, 9.35], "PBEsol": [34.18, 9.54], "LDA": [15.54, 19.99]}, "energy_stored_in_each_field_J_per_cm3": {"r²SCAN+rVV10": [4.36, 3.82], "PBEsol": [4.11, 3.92], "LDA": [5.53, 6.37]}}, "soft_mode_along_a_b_c_per_cm": {"r²SCAN+rVV10": [149, 149, 93], "PBEsol": [139, 139, 86], "LDA": [91, 91, 63]}, "its_share_of_the_ions'_permittivity": {"r²SCAN+rVV10": [0.28, 0.28, 0.61], "PBEsol": [0.27, 0.27, 0.51], "LDA": [0.14, 0.14, 0.93]}, "the_cell's_lowest_and_highest_optical_vibration_per_cm": {"PBEsol": [86, 797]}, "gap_eV": {"r²SCAN+rVV10": 2.48, "PBEsol": 2.08, "LDA": 1.94, "HSE06": 3.59, "dielectric-dependent hybrid": 3.55}, "dielectric-dependent_hybrid's_share_of_exact_exchange": 0.164, "space_group": {"r²SCAN+rVV10": "Cc, with a polar distortion", "PBEsol": "Cc, with a polar distortion", "LDA": "Cc, with a polar distortion"}, "a_b_c_A": {"r²SCAN+rVV10": [3.961, 3.961, 3.937], "PBEsol": [3.951, 3.951, 3.928], "LDA": [3.919, 3.919, 3.885]}, "angles_deg": {"r²SCAN+rVV10": [89.9, 89.9, 90.0], "PBEsol": [89.9, 89.9, 90.0], "LDA": [90.0, 90.0, 90.0]}, "volume_per_formula_unit_A3": {"r²SCAN+rVV10": 61.77, "PBEsol": 61.32, "LDA": 59.67}, "mean_polar_shift_of_Ti_along_a_b_c_A": {"r²SCAN+rVV10": [-0.088, -0.088, -0.052], "PBEsol": [-0.088, -0.088, -0.054], "LDA": [-0.072, -0.072, 0.009]}, "polarisation_of_the_ions'_shifts_by_formal_charges_uC_per_cm2": {"r²SCAN+rVV10": 18.5, "PBEsol": 19.2, "LDA": 14.9}, "mean_angle_at_the_anions_that_join_octahedra_deg": {"r²SCAN+rVV10": 173.9, "PBEsol": 173.7, "LDA": 175.1}, "as_a_film": {"normal_along_a_b_c": [0.0, 0.0, 1.0], "electrode's_a_A": {"r²SCAN+rVV10": [3.961], "PBEsol": [3.951], "LDA": [3.919]}, "strain_of_a_that_sets_the_plane_percent": {"r²SCAN+rVV10": [0.27], "PBEsol": [0.26], "LDA": [0.46]}, "mean_stress_in_the_plane_GPa": {"r²SCAN+rVV10": 0.4, "PBEsol": 0.4, "LDA": 1.1}, "energy_over_the_stress-free_cell_meV_per_formula_unit": {"r²SCAN+rVV10": 0.7, "PBEsol": 0.6, "LDA": 1.7}}, "what_explains_them_in_r²SCAN+rVV10": {"by_element": {"Sr": {"mean_bond_A": 2.766, "shortest_bond_A": 2.669, "coordination": 11.8, "largest_shift_A": 0.11, "mean_PBEsol_born_charge_along_a_b_c_e": [2.59, 2.59, 2.57]}, "Ba": {"mean_bond_A": 2.816, "shortest_bond_A": 2.747, "coordination": 11.9, "largest_shift_A": 0.08, "mean_PBEsol_born_charge_along_a_b_c_e": [2.78, 2.78, 2.76]}, "Ti": {"mean_bond_A": 1.955, "shortest_bond_A": 1.87, "coordination": 5.6, "largest_shift_A": 0.16, "mean_PBEsol_born_charge_along_a_b_c_e": [6.55, 6.55, 6.91]}, "O": {"largest_shift_A": 0.06, "mean_PBEsol_born_charge_along_a_b_c_e": [-3.08, -3.08, -3.19]}}, "framework's_bonds": {"ideal": 48, "lost": 0, "new": 0}, "valence_edge": {"over_the_mean_potential_at_the_oxygen_cores_eV": 122.15, "elements'_shares": {"O": 0.99}}, "conduction_edge": {"over_the_mean_potential_at_the_oxygen_cores_eV": 124.63, "elements'_shares": {"Ti": 0.92, "O": 0.06}}}, "changes": {"from": "perovskite SrTiO₃ with 4 Ba for Sr in 8 formula units, with its cations in a quasi-random order, as a (001) film at 0% biaxial strain", "1000 over the static permittivity normal to the film": {"r²SCAN+rVV10": -5.1, "PBEsol": -4.8, "LDA": -2.3, "methods_agree_on_the_sign": "yes"}, "1000 over the mean static permittivity": {"r²SCAN+rVV10": -1.4, "PBEsol": -1.4, "LDA": -0.1, "methods_agree_on_the_sign": "too close to tell"}, "the permittivity between fields of ±1 MV/cm normal to the film": {"r²SCAN+rVV10": -34.0, "PBEsol": -34.0, "LDA": -54.0, "methods_agree_on_the_sign": "yes"}, "the gap, in eV": {"r²SCAN+rVV10": -0.03, "PBEsol": -0.04, "LDA": -0.01, "HSE06": -0.03, "dielectric-dependent hybrid": -0.03, "methods_agree_on_the_sign": "too close to tell"}}, "r²SCAN+rVV10_structure": {"cell_A": [[7.922, 0.0, 0.0], [0.0, 7.922, 0.0], [0.01, 0.01, 7.874]], "fractional_positions": {"Sr": "0.9957 0.9953 0.9973; 0.9953 0.9957 0.4973; 0.9953 0.4943 0.4970; 0.4943 0.9953 0.9970", "Ba": "0.9979 0.4977 0.9988; 0.4977 0.9979 0.4988; 0.4973 0.4976 0.9986; 0.4976 0.4973 0.4986", "Ti": "0.2402 0.2400 0.2460; 0.2400 0.2402 0.7460; 0.2397 0.7455 0.2461; 0.2396 0.7453 0.7451; 0.7453 0.2396 0.2451; 0.7455 0.2397 0.7461; 0.7449 0.7454 0.2452; 0.7454 0.7449 0.7452", "O": "0.2506 0.2478 0.0027; 0.0040 0.2500 0.2549; 0.2486 0.0040 0.2498; 0.2478 0.2506 0.5027; 0.0040 0.2486 0.7498; 0.2500 0.0040 0.7549; 0.2511 0.7587 0.0028; 0.0040 0.7574 0.2531; 0.2478 0.5057 0.2540; 0.2470 0.7562 0.5027; 0.0040 0.7587 0.7514; 0.2478 0.5057 0.7489; 0.7562 0.2470 0.0027; 0.5057 0.2478 0.2489; 0.7587 0.0040 0.2514; 0.7587 0.2511 0.5028; 0.5057 0.2478 0.7540; 0.7574 0.0040 0.7531; 0.7555 0.7592 0.0028; 0.5056 0.7566 0.2485; 0.7564 0.5058 0.2542; 0.7592 0.7555 0.5028; 0.5058 0.7564 0.7542; 0.7566 0.5056 0.7485"}}, "notes_on_the_results": {"doubts": ["In the LDA a vibration that carries a dipole is so soft that the static permittivity normal to the film is uncertain by more than 20%.", "The functionals differ more than twofold on the static permittivity normal to the film.", "The dopants have one of several orientations to the film, the same at every strain. In the stress-free cell, PBEsol's permittivity is 93.8 normal to this plane, and 93.8 to 127 over the planes that are equivalent without dopants or distortions.", "In r²SCAN+rVV10 and PBEsol a field of 1 MV/cm seems to switch the cell to another polarisation or form, which may even lie slightly lower, so the permittivity between the fields includes that jump, and may not be reversible.", "In r²SCAN+rVV10, PBEsol and the LDA the cell is polar, so its permittivity may be a frozen ferroelectric's, and far from that at room temperature."]}, "run_times": ["a search with the learned potential PET-MAD, 3 runs (20 to 40 atoms): 86 to 214 s each on 16 vCPUs (AMD EPYC, Intel Xeon).", "PBEsol relaxation in VASP, 5 runs (40 atoms): 302 to 598 s each on 32 vCPUs (AMD EPYC, Intel Xeon).", "PBEsol forces on displaced atoms in VASP, 14 runs (40 atoms): 1,258 to 3,029 s each on 32 vCPUs (AMD EPYC, Intel Xeon).", "PBEsol relaxation in VASP (20 atoms): 813 s on 16 vCPUs (Intel Xeon).", "r²SCAN+rVV10 relaxation in VASP, 2 runs (40 atoms): 1,657 to 1,795 s each on 32 vCPUs (AMD EPYC).", "PBEsol permittivity and Born charges by perturbation theory in VASP, 3 runs (40 atoms): 2,802 to 9,517 s each on 32 vCPUs (AMD EPYC).", "r²SCAN+rVV10 forces on displaced atoms in VASP, 12 runs (40 atoms): 866 to 2,103 s each on 32 vCPUs (AMD EPYC, Intel Xeon).", "r²SCAN+rVV10 relaxation in VASP (20 atoms): 2,019 s on 16 vCPUs (AMD EPYC).", "r²SCAN+rVV10 relaxation under constant forces in VASP, 5 runs (40 atoms): 712 to 1,886 s each on 32 vCPUs (AMD EPYC, Intel Xeon).", "r²SCAN+rVV10 levels on a fine mesh in VASP (40 atoms): 1,130 s on 32 vCPUs (AMD EPYC).", "PBEsol relaxation under constant forces in VASP, 2 runs (40 atoms): 263 to 1,197 s each on 32 vCPUs (AMD EPYC, Intel Xeon).", "PBEsol levels on a fine mesh in VASP, 3 runs (40 atoms): 639 to 799 s each on 32 vCPUs (AMD EPYC).", "LDA relaxation in VASP, 2 runs (40 atoms): 795 to 1,263 s each on 32 vCPUs (AMD EPYC).", "LDA forces on displaced atoms in VASP, 3 runs (40 atoms): 297 to 1,732 s each on 32 vCPUs (AMD EPYC).", "LDA relaxation in VASP (20 atoms): 934 s on 16 vCPUs (Intel Xeon).", "LDA permittivity and Born charges by perturbation theory in VASP (40 atoms): 2,068 s on 32 vCPUs (Intel Xeon).", "LDA relaxation under constant forces in VASP, 2 runs (40 atoms): 681 to 950 s each on 32 vCPUs (AMD EPYC).", "LDA levels on a fine mesh in VASP (40 atoms): 544 s on 32 vCPUs (AMD EPYC).", "HSE06 single point in VASP, 2 runs (40 atoms): 1,062 to 1,216 s each on 32 vCPUs (AMD EPYC).", "dielectric-dependent hybrid single point in VASP (40 atoms): 990 s on 32 vCPUs (AMD EPYC)."]}